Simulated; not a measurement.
{"material": "amorphous SiO₂/largely crystalline HfO₂ with an oxide layer of 75% Na and 25% Mo", "family": "dipole layers between amorphous silica and largely crystalline hafnia", "design": {"dopant": "Na", "codopant": "Mo", "share": 25}, "added_cations_1e14_per_cm2": {"Mo": 1.81, "Na": 5.44}, "method": "Learned potentials made this structure. NEP89 quenched the two films, and PET-MAD relaxed them, and then, with every mass set to 25 u, melted the middle of the stack at 5000 K, held it at 3200 K for 4.5 ps, cooled it to 1400 K in 9 ps and then to 100 K, and relaxed it. r²SCAN at 500 eV (PAW, Γ point, dipole correction) then relaxed it for up to 12 steps, towards 0.12 eV/Å. Atoms tagged 0 stayed where the potentials put them, and those tagged 2 moved as one body. The undoped stacks' and crystalline oxides' values were calculated beforehand in the DFT code, with the same PAW files. A threshold shift is the vacuum step of a blank, which is the same stack with a layer of HfO₂, less this stack's.", "check_against_measurements": "This method missed its check: for six elements, differences between mean shifts were 0.32 V off, where 0.25 was allowed and predicting no change gives 0.44. That supports a large change's direction, and not its size. The other quantities are unchecked. No measured shift was compared for Mo. No measured shift was compared for Na.", "limits": "There is no silicon channel, gate metal or fixed charge, and the layer was put at the interface by hand. The potentials have no explicit long-range electrostatics. PET-MAD's energies favour large dipoles more than r²SCAN's do, so it probably exaggerates differences between layers. The slab's free faces can set its gap. The melt's height is fixed by an assumed volume for each oxide, which the added thickness mostly repeats.", "note": "This is one small glass. Its step scatters from glass to glass by 0.6 to 1.2 V, depending on the layer, so only the mean of many is a prediction. A state's shares are as the DFT code divides it among the atoms, and another division would give other shares.", "zero_of_the_shifts": "The blank only adds HfO₂ to HfO₂, which should shift nothing, yet its vacuum step lies 0.26 ± 0.05 V from that of the stack with no layer, for an unknown cause. So the zero of these shifts is unsure by about that much, and those from the blank were mostly more negative than the measured ones.", "threshold_shift_of_all_cells_V": {"mean": -1.388, "standard_error": 0.07, "cells": 127, "mean_from_the_stack_with_no_layer": -1.122}, "r2SCAN": {"vacuum_step_hafnia_less_silica_eV": -0.733, "slab_gap_eV": 2.619, "highest_filled_state_shares": {"Si": 0.04, "O": 0.95, "Hf": 0.0, "Na": 0.01, "Mo": 0.0}, "lowest_empty_state_shares": {"Si": 0.0, "O": 0.38, "Hf": 0.03, "Na": 0.0, "Mo": 0.58}, "threshold_shift_V": -1.199, "largest_force_left_eV_per_angstrom": 0.095, "dopants": {"Mo": {"effective_coordination_number": 4.24, "oxygen_bond_angstrom": 1.8, "share_of_its_oxygens_on_Si": 0.11, "share_of_its_oxygens_on_Hf": 0.56}, "Na": {"effective_coordination_number": 4.18, "oxygen_bond_angstrom": 2.41, "share_of_its_oxygens_on_Si": 0.42, "share_of_its_oxygens_on_Hf": 0.54}}, "Si_O_Si_bridges": 46, "oxygens_on_one_Si": 5, "O_O_bonds": 0}, "structure_from_the_learned_potentials": {"cell_angstrom": [10.5, 10.5, 29.0], "elements": "Si O O O O Si Si O O O Si O Si O O Si Si O Si Si O O O O O O O Si O O Si O O O O O O O Si O Si Si O O Si O Si O O O O Si O O O O Si O O O Si O O Si O O Si O O Si Si Si O Hf Hf O O O O O O O O Hf O Hf O O O O O Hf O Hf O Hf O O O O O Hf Hf O O Hf Hf O O O O O Hf Hf O O O O Hf Hf O O O O Hf Hf O O O O Hf Hf O O Hf Hf O Hf Hf O O O Hf O Na Na O O O O O O O Na Na Mo O O Mo Na Na", "tags": "00000101101101110010101010110010110000110110010101101101111000011010010022122212111111222121212112212111221211122211112212211211122222211221221111111111111111111", "positions_angstrom": [[2.89, 8.423, 6.026], [7.888, 6.806, 6.375], [8.286, 2.009, 7.353], [9.665, 8.575, 5.878], [4.387, 8.602, 5.451], [9.794, 0.524, 12.398], [6.776, 9.222, 8.908], [4.244, 3.432, 10.056], [0.435, 5.96, 10.325], [8.072, 8.752, 8.044], [1.128, 8.674, 11.553], [8.568, 5.189, 11.21], [1.938, 3.24, 7.093], [7.243, 0.078, 9.659], [7.758, 7.252, 15.848], [9.658, 5.107, 9.965], [1.843, 8.073, 8.568], [3.144, 2.26, 6.614], [8.208, 7.728, 14.34], [1.388, 6.0, 6.568], [6.276, 2.076, 10.828], [4.971, 0.527, 5.861], [2.488, 9.101, 12.399], [1.742, 9.541, 5.669], [10.062, 3.574, 9.724], [8.966, 5.626, 8.563], [8.711, 6.405, 13.589], [9.053, 5.007, 12.858], [0.643, 9.047, 8.026], [0.4, 2.81, 6.789], [0.246, 2.172, 10.157], [2.182, 4.626, 6.33], [3.193, 7.794, 14.474], [8.447, 3.768, 13.607], [7.006, 9.18, 5.616], [5.868, 2.868, 6.305], [1.496, 6.551, 8.1], [10.315, 5.756, 6.271], [3.283, 7.724, 12.876], [4.778, 7.755, 12.237], [8.16, 8.385, 6.45], [6.936, 0.628, 11.158], [10.4, 0.688, 13.867], [10.125, 0.452, 6.398], [8.85, 5.644, 6.939], [1.866, 1.976, 10.53], [0.329, 9.528, 6.488], [1.901, 8.366, 10.124], [4.987, 1.571, 8.365], [8.146, 0.462, 12.214], [2.697, 6.347, 12.363], [9.874, 1.693, 7.37], [0.04, 9.862, 11.522], [5.768, 10.185, 11.823], [2.157, 7.042, 5.591], [7.125, 8.272, 13.135], [6.109, 8.579, 11.923], [2.112, 4.447, 11.211], [6.482, 8.218, 10.265], [5.635, 9.435, 7.781], [4.702, 1.822, 6.772], [6.578, 3.609, 8.667], [3.113, 8.473, 7.643], [1.216, 5.795, 11.814], [10.055, 1.881, 11.566], [1.97, 3.516, 8.678], [2.61, 3.41, 10.166], [10.328, 1.296, 8.855], [8.047, 4.34, 6.475], [5.522, 2.627, 9.492], [7.188, 3.207, 7.197], [5.518, 9.542, 6.168], [3.405, 2.152, 21.721], [10.404, 0.682, 23.114], [10.401, 4.663, 19.42], [6.901, 2.151, 21.726], [5.15, 4.639, 23.491], [5.156, 7.08, 23.542], [3.428, 9.082, 17.73], [5.157, 9.888, 23.487], [8.786, 0.766, 19.415], [0.207, 4.902, 12.799], [3.903, 6.382, 18.476], [3.314, 10.257, 19.455], [3.335, 3.611, 17.892], [10.457, 9.963, 19.312], [10.402, 4.68, 21.534], [10.399, 7.403, 21.729], [10.41, 9.931, 21.53], [1.592, 0.821, 19.649], [1.657, 9.886, 23.485], [5.128, 7.835, 18.125], [3.402, 4.68, 21.536], [3.17, 4.875, 19.409], [10.403, 2.154, 21.728], [7.105, 4.767, 19.328], [8.818, 1.277, 16.043], [3.403, 7.401, 21.732], [8.651, 4.639, 23.49], [8.668, 8.71, 19.822], [6.907, 7.399, 21.723], [1.674, 2.198, 18.087], [8.348, 7.648, 17.85], [1.632, 8.823, 19.852], [1.657, 1.827, 23.538], [3.406, 0.681, 23.113], [5.13, 2.305, 18.194], [8.649, 7.084, 23.549], [4.189, 10.476, 14.961], [1.629, 3.405, 19.88], [8.636, 3.514, 19.921], [3.409, 9.926, 21.531], [6.903, 5.933, 23.118], [8.651, 3.269, 22.016], [5.231, 3.781, 19.749], [1.697, 9.574, 15.773], [0.234, 0.739, 17.596], [6.783, 1.156, 17.928], [6.902, 0.684, 23.117], [8.652, 8.519, 22.014], [4.963, 8.027, 16.133], [1.65, 4.636, 23.49], [8.657, 9.892, 23.482], [5.107, 8.831, 19.891], [8.66, 2.077, 17.851], [1.652, 8.517, 22.014], [9.986, 8.803, 17.495], [10.364, 3.361, 17.876], [1.424, 5.854, 19.173], [5.151, 1.832, 23.544], [5.152, 3.271, 22.016], [5.156, 8.517, 22.015], [1.647, 7.078, 23.544], [6.904, 9.929, 21.533], [10.398, 5.932, 23.12], [6.916, 10.303, 19.454], [3.443, 1.134, 17.903], [1.654, 3.269, 22.014], [3.4, 5.931, 23.121], [5.088, 2.551, 16.075], [8.651, 1.832, 23.543], [6.904, 4.677, 21.535], [10.182, 10.286, 15.749], [3.575, 2.668, 13.692], [3.326, 0.731, 12.616], [0.093, 2.99, 14.301], [7.125, 3.597, 17.754], [8.956, 5.942, 18.841], [6.882, 9.014, 17.921], [3.686, 4.894, 15.301], [5.112, 0.885, 19.752], [6.579, 6.427, 18.319], [1.892, 2.559, 15.937], [5.834, 5.827, 15.78], [7.204, 2.296, 14.745], [3.528, 3.176, 15.346], [9.222, 8.938, 14.63], [0.522, 7.371, 12.22], [3.479, 9.147, 15.745], [1.679, 7.574, 17.925], [6.645, 5.764, 10.1]]}, "structure_after_r2SCAN": {"cell_angstrom": [10.5, 10.5, 29.0], "elements": "Si O O O O Si Si O O O Si O Si O O Si Si O Si Si O O O O O O O Si O O Si O O O O O O O Si O Si Si O O Si O Si O O O O Si O O O O Si O O O Si O O Si O O Si O O Si Si Si O Hf Hf O O O O O O O O Hf O Hf O O O O O Hf O Hf O Hf O O O O O Hf Hf O O Hf Hf O O O O O Hf Hf O O O O Hf Hf O O O O Hf Hf O O O O Hf Hf O O Hf Hf O Hf Hf O O O Hf O Na Na O O O O O O O Na Na Mo O O Mo Na Na", "tags": "00000101101101110010101010110010110000110110010101101101111000011010010022122212111111222121212112212111221211122211112212211211122222211221221111111111111111111", "positions_angstrom": [[2.89, 8.423, 6.026], [7.888, 6.806, 6.375], [8.286, 2.009, 7.353], [9.665, 8.575, 5.878], [4.387, 8.602, 5.451], [9.713, 0.566, 12.279], [6.776, 9.222, 8.908], [4.22, 3.432, 10.048], [0.395, 6.018, 10.296], [8.072, 8.752, 8.044], [1.034, 8.714, 11.495], [8.525, 5.204, 11.145], [1.938, 3.24, 7.093], [7.272, 0.067, 9.659], [7.777, 7.458, 15.635], [9.647, 5.131, 9.948], [1.843, 8.073, 8.568], [3.144, 2.26, 6.614], [8.203, 7.875, 14.117], [1.388, 6.0, 6.568], [6.29, 2.099, 10.802], [4.971, 0.527, 5.861], [2.354, 9.175, 12.369], [1.742, 9.541, 5.669], [10.07, 3.623, 9.639], [8.966, 5.626, 8.563], [8.706, 6.506, 13.459], [8.984, 5.076, 12.784], [0.643, 9.047, 8.026], [0.4, 2.81, 6.789], [0.192, 2.22, 10.122], [2.182, 4.626, 6.33], [3.067, 7.916, 14.449], [8.313, 3.884, 13.549], [7.006, 9.18, 5.616], [5.868, 2.868, 6.305], [1.496, 6.551, 8.1], [10.315, 5.756, 6.271], [3.171, 7.81, 12.852], [4.651, 7.832, 12.186], [8.16, 8.385, 6.45], [6.896, 0.636, 11.136], [10.534, 0.843, 13.627], [10.125, 0.452, 6.398], [8.85, 5.644, 6.939], [1.778, 2.051, 10.598], [0.329, 9.528, 6.488], [1.878, 8.362, 10.118], [4.987, 1.571, 8.365], [8.062, 0.48, 12.25], [2.589, 6.412, 12.398], [9.874, 1.693, 7.37], [-0.056, 9.905, 11.388], [5.695, 10.207, 11.707], [2.157, 7.042, 5.591], [7.054, 8.298, 12.972], [5.99, 8.612, 11.822], [2.096, 4.547, 11.152], [6.396, 8.202, 10.197], [5.635, 9.435, 7.781], [4.702, 1.822, 6.772], [6.578, 3.609, 8.667], [3.113, 8.473, 7.643], [1.155, 5.851, 11.789], [9.841, 1.923, 11.423], [1.97, 3.516, 8.678], [2.586, 3.442, 10.184], [10.328, 1.296, 8.855], [8.047, 4.34, 6.475], [5.504, 2.639, 9.491], [7.188, 3.207, 7.197], [5.518, 9.542, 6.168], [3.384, 2.466, 21.29], [10.383, 0.995, 22.683], [10.405, 4.941, 18.985], [6.879, 2.465, 21.295], [5.128, 4.952, 23.06], [5.134, 7.394, 23.111], [3.403, 9.35, 17.358], [5.135, 10.202, 23.056], [8.764, 1.062, 18.97], [0.136, 4.92, 12.733], [3.934, 6.628, 17.933], [3.297, 10.56, 19.046], [3.327, 3.896, 17.462], [10.468, 10.275, 18.923], [10.38, 4.993, 21.103], [10.378, 7.716, 21.298], [10.388, 10.244, 21.099], [1.591, 1.142, 19.261], [1.636, 10.199, 23.054], [5.128, 8.141, 17.696], [3.381, 4.994, 21.104], [3.164, 5.192, 18.95], [10.381, 2.468, 21.297], [7.088, 5.056, 18.934], [8.831, 1.517, 15.685], [3.381, 7.714, 21.3], [8.629, 4.953, 23.059], [8.66, 9.018, 19.432], [6.886, 7.712, 21.292], [1.666, 2.491, 17.659], [8.344, 7.934, 17.579], [1.617, 9.119, 19.423], [1.635, 2.141, 23.106], [3.384, 0.995, 22.681], [5.091, 2.605, 17.773], [8.627, 7.397, 23.118], [4.097, 10.75, 14.46], [1.619, 3.714, 19.442], [8.62, 3.777, 19.476], [3.387, 10.239, 21.1], [6.882, 6.246, 22.687], [8.63, 3.583, 21.585], [5.208, 4.083, 19.327], [1.688, 9.901, 15.434], [0.276, 0.998, 17.211], [6.753, 1.475, 17.502], [6.88, 0.997, 22.686], [8.631, 8.832, 21.583], [5.063, 8.502, 15.719], [1.629, 4.949, 23.059], [8.635, 10.206, 23.051], [5.078, 9.134, 19.463], [8.607, 2.405, 17.451], [1.631, 8.83, 21.583], [9.992, 9.06, 17.138], [10.346, 3.647, 17.421], [1.412, 6.136, 18.666], [5.129, 2.146, 23.113], [5.13, 3.585, 21.585], [5.134, 8.831, 21.584], [1.625, 7.391, 23.112], [6.882, 10.242, 21.102], [10.377, 6.245, 22.688], [6.887, 10.625, 19.032], [3.424, 1.403, 17.462], [1.632, 3.583, 21.583], [3.378, 6.244, 22.69], [5.076, 2.79, 15.659], [8.629, 2.145, 23.112], [6.882, 4.99, 21.104], [10.166, 10.462, 15.48], [3.576, 2.905, 13.267], [2.389, 0.982, 12.884], [-0.146, 3.129, 14.384], [7.085, 3.942, 17.314], [8.936, 6.207, 18.494], [6.884, 9.327, 17.532], [3.797, 5.152, 14.856], [5.086, 1.205, 19.327], [6.57, 6.77, 18.058], [1.896, 2.85, 15.517], [6.007, 5.823, 15.543], [7.041, 2.247, 14.394], [3.542, 3.45, 14.905], [9.208, 9.121, 14.29], [0.418, 7.423, 12.169], [3.487, 9.476, 15.41], [1.622, 7.863, 17.403], [6.681, 5.799, 9.965]]}, "run_times": ["melt and quench of 2 cells with the learned potential PET-MAD, 64 runs (161 atoms): 1,928 to 7,036 s each on 4 vCPUs (AMD EPYC, Intel Xeon).", "r²SCAN relaxation, 127 runs (161 atoms): 103 to 718 s each on 16 vCPUs (AMD EPYC, Intel Xeon).", "HSE06 single point, 4 runs (161 atoms): 745 to 790 s each on 16 vCPUs (AMD EPYC, Intel Xeon)."]}